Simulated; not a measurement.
{"formula": "ScNi4Si", "space_group": "Cmmm", "property": "electric field gradients and quadrupole couplings", "method": {"name": "r²SCAN", "program": "our DFT code", "known_error": "In our tests on 74 crystals, 83 quadrupole couplings of various elements lay typically 10% from the measured ones, and within 25% four times in five, though small ones can be far off."}, "notes": ["The gradients are for atoms at rest. Vzz is the tensor's principal value of largest size. A coupling is the size of eQVzz/h, for the isotope's tabulated quadrupole moment Q (Stone, IAEA, INDC(NDS)-0833, 2021). A site's number counts its element's sites in the structure's order."], "caution": "Some of these results are doubtful; see the notes after them.", "structure": {"cell": {"a": 4.858, "b": 7.897, "c": 3.909}, "sites": [["Sc", "2a", 0, 0, 0], ["Ni", "4f", 0.25, 0.25, 0.5], ["Ni", "4i", 0, 0.3387, 0], ["Si", "2c", 0.5, 0, 0.5]], "relaxed_in": "r²SCAN", "starting_structure": "a calculated one, made by putting other elements into a structure from the Materials Project or the Crystallography Open Database and relaxing it with the learned potential PET-OMat"}, "values": {"sites": {"Sc": {"Vzz_1e21_V_per_m2": 4.59, "asymmetry": 0.24, "Vzz_axis": "along c", "isotope": "45Sc", "quadrupole_coupling_size_MHz": 24.4, "highest_NQR_line_MHz": 5.2}, "Ni1": {"Vzz_1e21_V_per_m2": 2.48, "asymmetry": 0.42, "isotope": "61Ni", "quadrupole_coupling_size_MHz": 9.73, "highest_NQR_line_MHz": 5.01}, "Ni2": {"Vzz_1e21_V_per_m2": -1.06, "asymmetry": 0.11, "isotope": "61Ni", "quadrupole_coupling_size_MHz": 4.14, "highest_NQR_line_MHz": 2.07}, "Si": {"Vzz_1e21_V_per_m2": 3.4, "asymmetry": 0.58}}}, "ground_state": {"method": "r²SCAN", "program": "our DFT code", "energy_above_hull_meV_per_atom": 5, "magnetic_order": "none"}, "notes_on_the_results": {"notes": ["The gradient at Ni1 and Ni2 is less sure than the known error says. In our repeats of gradients over 0.3 × 10²¹ V/m² that passed our other checks, our DFT code's and VASP's sizes differed by over a quarter at 17 of 48 sites of Ni and 12 of 44 of Ir, against 4% of all others.", "At Ni1, Ni2 and Si, a coarser mesh of k-points may change the gradient by up to a quarter, or by 0.04 × 10²¹ V/m² where it is small."]}, "run_times": {"this_property": ["Our DFT code, r²SCAN single point with electric field gradients (6 atoms, 5,280 k-points): 20 s on 16 vCPUs (AMD EPYC).", "Our DFT code, r²SCAN single point with electric field gradients (6 atoms, 2,600 k-points): 42 s on 4 vCPUs (AMD EPYC).", "Together these used 8.1 vCPU-minutes."]}}